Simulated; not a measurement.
{"material": "amorphous Si₅₂B₂₈Ge₁₂Sr₈ oxide", "nominal_atomic_percent": {"B": 10.07, "Ge": 4.32, "O": 64.03, "Si": 18.71, "Sr": 2.88}, "how_its_cells_were_made": "The learned potential PET-MAD-S 1.6 cooled 6 melts of about 100 atoms (starting temperature 4000 to 4500 K) at 110 to 120 K/ps, with its pressure corrected to DFT's, to 45% of their starting temperature, and then to 300 K in a few ps. VASP, in r²SCAN+rVV10 without spin, then relaxed each glass's atoms and volume at 0 K. Springs kept the hot anions from pairing. So fast a quench leaves more disorder than a real glass has, and the composition may really crystallise or unmix.", "cell": "Number 6 of 6. One cell's values scatter about the glass's.", "atoms_in_the_cell": {"B": 10, "Ge": 5, "O": 63, "Si": 18, "Sr": 2}, "structure": {"method": "A learned potential's quench, last relaxed in r²SCAN+rVV10 by our DFT code.", "cubic_cell_side_angstrom": 11.046, "positions_angstrom": {"B": [[8.76, 7.99, 8.85], [3.58, 6.93, 3.94], [3.47, 1.52, 10.33], [0.18, 10.41, 8.42], [2.8, 10.11, 10.96], [8.64, 2.66, 0.63], [7.02, 0.52, 9.34], [0.52, 5.42, 9.95], [7.6, 0.3, 0.57], [4.86, 2.96, 8.78]], "Ge": [[5.91, 6.79, 2.53], [10.89, 4.5, 7.36], [2.45, 5.29, 6.06], [8.76, 10.83, 7.7], [5.61, 9.38, 8.14]], "O": [[0.03, 5.59, 0.18], [10.9, 4.65, 9.09], [10.17, 7.96, 3.28], [8.04, 1.2, 3.9], [3.24, 5.11, 7.66], [7.57, 3.49, 0.37], [0.63, 10.25, 3.3], [5.38, 7.57, 1.01], [10.53, 4.96, 2.53], [8.29, 8.19, 5.18], [6.7, 9.97, 4.14], [8.38, 3.72, 3.43], [8.25, 0.96, 8.89], [5.98, 2.64, 3.26], [6.83, 10.95, 1.79], [8.42, 9.15, 8.21], [1.42, 3.71, 1.21], [8.53, 1.36, 0.91], [0.82, 5.74, 6.58], [9.46, 8.03, 10.03], [8.41, 10.18, 0.08], [10.69, 9.18, 1.06], [2.56, 9.0, 10.1], [3.1, 10.87, 4.11], [2.22, 3.74, 5.27], [1.72, 6.05, 9.75], [1.78, 1.43, 2.4], [3.53, 3.42, 2.78], [2.68, 7.61, 7.95], [2.81, 9.82, 1.2], [10.46, 11.03, 7.48], [4.95, 4.27, 5.01], [1.35, 9.93, 7.95], [9.23, 5.9, 4.52], [6.13, 8.83, 6.56], [6.62, 5.87, 10.61], [5.18, 3.09, 7.45], [3.02, 0.23, 10.27], [1.02, 1.33, 4.88], [7.6, 7.18, 2.8], [5.48, 3.67, 9.77], [6.6, 0.63, 10.61], [5.94, 8.29, 9.5], [6.67, 5.25, 6.85], [7.09, 2.94, 5.64], [10.68, 3.58, 4.7], [3.96, 9.82, 7.94], [3.43, 2.26, 0.44], [3.92, 2.04, 9.14], [5.55, 5.1, 2.51], [4.17, 6.43, 9.88], [8.05, 10.7, 6.13], [8.37, 6.82, 8.26], [6.28, 10.95, 8.36], [2.8, 6.86, 2.9], [9.92, 3.19, 0.65], [10.8, 10.24, 9.72], [9.26, 4.74, 6.86], [0.44, 2.9, 7.01], [9.07, 10.18, 2.92], [3.31, 6.53, 5.25], [4.92, 7.51, 3.8], [7.9, 4.32, 8.97]], "Si": [[7.39, 2.63, 4.08], [8.04, 5.34, 7.73], [6.89, 4.31, 10.22], [7.67, 10.88, 3.16], [3.0, 6.26, 8.77], [2.63, 9.13, 8.47], [5.94, 3.9, 6.28], [1.71, 0.4, 3.7], [10.96, 4.28, 1.16], [5.54, 7.06, 10.49], [2.55, 2.66, 1.73], [10.45, 9.45, 2.67], [9.71, 4.52, 3.84], [4.94, 3.87, 3.4], [8.81, 7.32, 3.92], [7.28, 9.39, 5.58], [0.87, 2.81, 5.42], [9.78, 9.49, 10.76]], "Sr": [[1.72, 7.53, 1.0], [4.59, 9.91, 2.72]]}}, "density": {"method": "The volume that VASP's r²SCAN+rVV10 gave after the learned potential's quench.", "known_error": "It was 4% from the measured density (root mean square) in 45 oxide glasses and dense films.", "g_per_cm3": 2.66}, "thermal_conductivity": {"method": "Calculated by the harmonic theory of Allen and Feldman, in r²SCAN+rVV10 without spin, by our plane-wave PAW DFT code. That relaxed the cell's atoms again at its volume, to 0.003 eV/Å, and found its force constants by perturbation theory, at 500 eV and Γ. They were interpolated to 4×4×4 wavevectors, with the long-ranged forces of the Born charges. A mode's diffusivity sums its couplings to the others by the heat flux, and we gave that sum's delta function a Gaussian's standard deviation of 1.6 meV, which is four spacings of the lower half of the modes. The modes have Bose–Einstein statistics, and the structure is frozen at every temperature. Anharmonicity, the long free paths of sound waves, any electrons' heat and a film's interfaces are left out.", "known_error": "It usually reads low, and it failed its check on films. For about 55 bulk oxide glasses at room temperature, it gave a median 0.8 of the measured value, and 0.65 to 1.1 for eight in ten. About a quarter of those were measured as diffusivities, which we multiplied by our own heat capacities. For 19 oxide and nitride films the median was 0.8 too, but that range was 0.5 to 1.6, and it predicted the changes between one laboratory's films no better than assuming none. In–Zn and In–Ga–Zn oxides read 0.45 to 0.75, and no oxide of Hf or Zr could be checked. Other temperatures are nearly unchecked, and the cold values can be much lower still, as Si₃N₄'s was at 100 K.", "at_300_k_w_per_m_k": 0.716, "along_x_y_and_z_at_300_k_w_per_m_k": [0.709, 0.635, 0.805], "by_temperature_w_per_m_k": {"100 K": 0.398, "150 K": 0.525, "200 K": 0.609, "250 K": 0.67, "300 K": 0.716, "400 K": 0.782, "500 K": 0.825, "600 K": 0.854}}, "dielectric_response": {"method": "Perturbation theory in r²SCAN+rVV10 by our DFT code, on a shifted 2×2×2 mesh, with the ions' part from the harmonic modes at Γ. One soft mode can dominate that part in a cell.", "known_error": "These weren't themselves checked against measurements. In 356 oxide cells both constants were a median 2% above those of a method in VASP, whose static constant erred by about 25% against measured oxides. That one was 1.6 to 1.8 times too high for five of nine films with much La or Zr, and only 0.4 to 0.6 of the four highest measured constants, those of Nb₂O₅, SrTa₂O₆, LaLuO₃ and a bismuth borate.", "electronic_dielectric_constant": 2.35, "static_dielectric_constant": 4.93, "mean_born_charges_e": {"B": 2.27, "Ge": 3.19, "O": -1.63, "Si": 3.3, "Sr": 2.43}}, "run_times": ["r²SCAN+rVV10 relaxation, perturbation theory with a field and Allen–Feldman sums in our DFT code (98 atoms): 390 s on 16 vCPUs (AMD EPYC)."]}